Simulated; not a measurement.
{"formula": "Y2CoRuZn", "space_group": "Imm2", "property": "relaxed structure and formation energy", "method": {"name": "r²SCAN", "program": "dft", "known_error": "On magnetic metals in our tests, it missed measured formation enthalpies by 0.08 eV per atom and volumes by 2% on average. Its competing phases and elements may have used one too. Put on one zero, their energies agreed within 0.13 meV per atom in nine of ten, but about one magnetic run in fifty ended in another state."}, "notes": ["A learned potential took the relaxation's first steps, and DFT finished it. No distortion of lower symmetry was looked for, except any that an order of spins or orbitals brings, so the crystal may be unstable against one.", "The hull is built from a list of measured and predicted phases of these elements, in the same method. Most of those were relaxed by a learned potential and then loosely by DFT, which in a few left the potential's cell as it was.", "In our tests the cohesive energies of 22 transition metals missed by 0.4 eV per atom on average, and a compound carries its elements' errors in proportion.", "The states at the Fermi level are averaged over about 0.1 eV.", "Our list of phases has no other structure of this formula, so none was compared.", "r²SCAN puts the magnetic metals Cr, Fe and Co too low in energy beside many of their compounds, so one that has been made can seem unstable, most of all where that element is among its competing phases. In our tests, the formation energies of CoSb, Co₂P, Zr₂Co, HfCo₂, FeGe, FeSi and Cr₃Si lay about 0.1 to 0.2 eV per atom above measured ones, but those of Pt's alloys with Cr or Fe (CrPt₃, FePt, FePt₃ and Fe₃Pt) lay about as far below.", "r²SCAN can give a metal moments that are too large, or that the real one lacks, and can choose the wrong order."], "caution": "Some of these results are doubtful; see the notes after them.", "structure": {"cell": {"a": 4.326, "b": 8.532, "c": 5.238}, "sites": [["Y", "4d", 0, 0.3033, 0], ["Co", "2a", 0, 0, 0.2501], ["Ru", "2a", 0, 0, 0.7217], ["Zn", "2b", 0, 0.5, 0.4997]], "relaxed_in": "r²SCAN", "before_relaxation": {"source": "a calculated one from the Open Quantum Materials Database", "space_group": "Imm2", "cell": {"a": 4.173, "b": 8.236, "c": 5.587}, "sites": [["Y", "4d", 0, 0.2914, 0], ["Co", "2a", 0, 0, 0.2718], ["Ru", "2a", 0, 0, 0.7016], ["Zn", "2b", 0, 0.5, 0.5039]]}}, "values": {"formation_energy_eV_per_atom": -0.281, "energy_above_hull_meV_per_atom": 42, "cohesive_energy_eV_per_atom": 4.43, "band_gap_eV": 0.0, "states_at_fermi_level_per_eV_per_atom": 0.66, "unenhanced_sommerfeld_coefficient_mJ_per_K2_per_mol_of_atoms": 1.56, "density_g_per_cm3": 6.93, "volume_Å3_per_atom": 19.33, "magnetic_order": "antiferromagnetic", "kind_of_order_is_decided_in_this_method": false, "net_moment_μB_per_formula_unit": 0.0, "dimensions_of_bonding": 3, "is_polar": true, "nearest_neighbours_Å": {"Co–Ru": 2.47, "Co–Zn": 2.53, "Y–Co": 2.9}, "neighbours": {"Y": "3 Co (1 at 2.90 and 2 at 3.03 Å), 3 Ru at 2.97 Å, 4 Zn (2 at 3.11 and 2 at 3.37 Å) and 5 Y (1 at 3.36 and 4 at 3.52 Å)", "Co": "2 Ru at 2.47 and 2.77 Å, 2 Zn at 2.53 Å and 6 Y (2 at 2.90 and 4 at 3.03 Å)", "Ru": "2 Co at 2.47 and 2.77 Å, 2 Zn at 2.61 Å and 6 Y at 2.97 Å", "Zn": "2 Co at 2.53 Å, 2 Ru at 2.61 Å and 8 Y (4 at 3.11 and 4 at 3.37 Å) [icosahedron]"}, "lowest_mixture_of_other_formulas": [{"formula": "Y2RuZn", "space_group": "P4/mmm", "share_of_atoms": 0.52, "formation_energy_eV_per_atom": -0.396, "structure_is_from": "OQMD"}, {"formula": "Y3Co8", "space_group": "Im-3m", "share_of_atoms": 0.275, "formation_energy_eV_per_atom": -0.14, "structure_is_by_analogy": true}, {"formula": "Y3Ru4Zn2", "space_group": "P-1", "share_of_atoms": 0.135, "formation_energy_eV_per_atom": -0.362, "structure_is_by_analogy": true}, {"formula": "Y2RuZn4", "space_group": "P4/nmm", "share_of_atoms": 0.07, "formation_energy_eV_per_atom": -0.427, "structure_is_by_analogy": true}], "energy_above_that_mixture_meV_per_atom": 42}, "notes_on_the_results": {"notes": ["The formation energy is relative to hcp Y (ferromagnetic in r²SCAN, unlike the real metal; the moments lower that metal by about 40 meV per Y atom), ferromagnetic fcc Co (lower in r²SCAN than its usual form), hcp Ru and hcp Zn.", "The magnetic order is undecided, since the lowest states are too close to rank with confidence.", "A non-collinear magnetic order, of which none was calculated, is likely to be lower."]}, "run_times": {"relaxation_and_ground_state": ["The learned potential PET-OMat, first guess at the structure, which DFT may not use (5 atoms): 9 s on 4 vCPUs (AMD EPYC).", "r²SCAN single point, 8 runs: from 11 s (5 atoms, 96 k-points, spin-polarised) to 42 s (10 atoms, 240 k-points, spin-polarised, light settings) on 4 vCPUs (AMD EPYC), summing to 3.5 min.", "r²SCAN single point, 6 runs (spin-polarised): from 18 s (10 atoms, 240 k-points, light settings) to 73 s (20 atoms, 256 k-points, light settings) on 16 vCPUs (AMD EPYC), summing to 3.9 min.", "r²SCAN relaxation, 5 runs (spin-polarised): from 37 s (10 atoms, 180 k-points, 5 steps) to 97 s (20 atoms, 256 k-points, 4 steps) on 16 vCPUs (AMD EPYC), summing to 4.7 min.", "r²SCAN single point (5 atoms, 480 k-points, spin-polarised, light settings): 57 s on 4 vCPUs (AMD EPYC).", "r²SCAN single point with band energies (10 atoms, 512 k-points, bands at 215 k-points, spin-polarised): 70 s on 16 vCPUs (AMD EPYC).", "Together these used 2.9 vCPU-hours."]}}